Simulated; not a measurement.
{"formula": "SrLa2Ru", "space_group": "R3m", "property": "electric field gradients and quadrupole couplings", "method": {"name": "r²SCAN", "program": "dft", "known_error": "These runs use the DFT code's usual PAW data, as the ground state did."}, "notes": ["The gradients are for atoms at rest. Vzz is the tensor's principal value of largest size. A coupling is the size of eQVzz/h, for the isotope's tabulated quadrupole moment Q (Stone, IAEA, INDC(NDS)-0833, 2021). A site's number counts its element's sites in the structure's order.", "The gradients are those of the magnetic state, whose order, uneven filling of the orbitals or slight distortion can give a site a gradient or an asymmetry that the structure's symmetry forbids. Where it makes a site's atoms differ, the largest is given. An NQR line leaves out the hyperfine field of that order, which would split it.", "The remaining notes are on the crystal's structure and ground state.", "r²SCAN can give a metal moments that are too large, or that the real one lacks, and can choose the wrong order."], "caution": "Some of these results are doubtful; see the notes after them.", "structure": {"cell": {"a": 4.206, "c": 29.874}, "sites": [["Sr", "3a", 0, 0, 0], ["La", "3a", 0, 0, 0.2178], ["La", "3a", 0, 0, 0.4527], ["Ru", "3a", 0, 0, 0.8357]], "relaxed_in": "r²SCAN", "starting_structure": "a calculated one from the Alexandria database"}, "values": {"sites": {"Sr": {"Vzz_1e21_V_per_m2": 2.47, "asymmetry": 0.0, "isotope": "87Sr", "quadrupole_coupling_size_MHz": 18.2, "highest_NQR_line_MHz": 3.04}, "La1": {"Vzz_1e21_V_per_m2": 4.52, "asymmetry": 0.0, "Vzz_axis": "along c", "isotope": "139La", "quadrupole_coupling_size_MHz": 22.5, "highest_NQR_line_MHz": 4.82}, "La2": {"Vzz_1e21_V_per_m2": 3.33, "asymmetry": 0.0, "Vzz_axis": "along c", "isotope": "139La", "quadrupole_coupling_size_MHz": 16.6, "highest_NQR_line_MHz": 3.55}, "Ru": {"Vzz_1e21_V_per_m2": -3.64, "asymmetry": 0.0, "isotope": "101Ru", "quadrupole_coupling_size_MHz": 40.4, "highest_NQR_line_MHz": 12.1}}}, "ground_state": {"method": "r²SCAN", "program": "dft", "energy_above_hull_meV_per_atom": null, "magnetic_order": "ferromagnetic", "kind_of_order_is_decided_in_this_method": false}, "notes_on_the_results": {"notes": ["At Sr and Ru, a coarser mesh of k-points may change the gradient by up to a quarter, or by 0.04 × 10²¹ V/m² where it is small.", "The remaining notes are on the crystal's structure and ground state.", "We don't give the energy above the hull, which is in doubt."]}, "run_times": {"this_property": ["r²SCAN single point with electric field gradients (4 atoms, 7,744 k-points, spin-polarised): 7.5 min on 16 vCPUs (Intel Xeon).", "r²SCAN single point with electric field gradients on a coarser k-mesh as a check (4 atoms, 3,267 k-points, spin-polarised): 11 min on 4 vCPUs (Intel Xeon).", "Together these used 2.8 vCPU-hours."]}}